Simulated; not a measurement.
{"formula": "SrMo2O5(SeO3)2", "space_group": "P-1", "property": "vacancy", "of": {"defect": "O vacancy", "site": ["O", "2i", 0.1703, 0.4846, 0.3384], "charge": 0}, "method": {"name": "r²SCAN+rVV10 supercell, relaxed in a fixed cell", "program": "dft", "known_error": "In 25 pure metals the vacancy's energy was 0.3 eV from the measured one on average and up to 1.1 eV off, and O's in twelve oxides 0.8 eV and up to 1.9; no alloy or metallic compound was checked, and of magnetic compounds only two oxides, whose O vacancies were 0.3 and 0.9 eV too high."}, "notes": ["It is in a supercell of 96 atoms that repeats every 10.7 Å.", "In the compound the chemical potential of O is at most its element's, and wherever it is lower, the vacancy costs less by as much.", "Only the neutral defect was calculated, though in a crystal with a gap a charged one may cost less.", "An element's sites are numbered in the order in which the structure lists them.", "The remaining notes are on the crystal's structure and ground state.", "The gap in r²SCAN+rVV10 is typically 20 to 30% too narrow, by our tests."], "structure": {"cell": {"a": 7.782, "b": 8.14, "c": 8.801, "alpha": 83.16, "beta": 65.33, "gamma": 66.4}, "sites": [["Sr", "2i", 0.0748, 0.2241, 0.4748], ["Mo", "2i", 0.2232, 0.9664, 0.0503], ["Mo", "2i", 0.2301, 0.3736, 0.8031], ["Se", "2i", 0.256, 0.5508, 0.1455], ["Se", "2i", 0.2687, 0.7699, 0.6843], ["O", "2i", 0.0984, 0.5217, 0.0647], ["O", "2i", 0.1063, 0.9027, 0.8713], ["O", "2i", 0.1199, 0.7809, 0.1948], ["O", "2i", 0.14, 0.6293, 0.7153], ["O", "2i", 0.1703, 0.4846, 0.3384], ["O", "2i", 0.1864, 0.8967, 0.5476], ["O", "2i", 0.2335, 0.1691, 0.9248], ["O", "2i", 0.2598, 0.0296, 0.2091], ["O", "2i", 0.2769, 0.2803, 0.6176], ["O", "2i", 0.4506, 0.802, 0.9293], ["O", "2i", 0.4537, 0.3881, 0.7779]], "relaxed_in": "r²SCAN+rVV10", "starting_structure": "a measured one from the Crystallography Open Database"}, "values": {"formation_energy_with_its_atom_put_in_its_element_eV": 2.66, "the_same_with_no_atom_moved_eV": 2.82, "element_as": "O₂ molecules", "change_of_net_moment_muB": 0.0}, "ground_state": {"method": "r²SCAN+rVV10", "program": "dft", "energy_above_hull_meV_per_atom": 0, "magnetic_order": "none"}, "notes_on_the_results": {"notes": ["Of the sites that DFT relaxed, the cheapest is O5.", "Relaxing moves the nearest atom, Se, by 0.11 Å inwards.", "The crystal's gap in r²SCAN+rVV10 is 2.75 eV, and the vacancy leaves 2.0 electrons in it, about 1.4 eV above the valence band.", "A learned potential (PET-OMat) gave DFT its first guesses, and found no other low minimum by pushing the atoms around this vacancy. Also relaxed: O6, 0.03 eV higher (its largest move is O's 0.09 Å and its highest filled level lies about 1.4 eV above the valence band); O1, 0.43 eV higher (its largest move is Se's 0.64 Å, its shortest new contact is Mo–Se at 2.81 Å and its highest filled level lies about 1.4 eV above the valence band); O4 from its first guess, 0.44 eV higher (its largest move is O's 0.44 Å and its highest filled level lies about 1.6 eV above the valence band); O3, 0.48 eV higher; O2, 0.62 eV higher; O4 from a pushed guess, 0.64 eV higher; O10, 1.18 eV higher; O11, 1.20 eV higher; O8 from its first guess, 1.34 eV higher; O9 from a pushed guess, 1.58 eV higher; O9 from its first guess, 1.72 eV higher; O8 from the undistorted crystal, 1.90 eV higher; and 1 more."]}, "run_times": {"this_property": ["The learned potential PET-OMat, relaxations of a supercell with a vacancy (95 atoms, 11 defect positions): 4.2 min on 16 vCPUs (AMD EPYC).", "r²SCAN+rVV10 relaxation in a fixed cell, 30 runs (8 k-points): from 38 s (95 atoms, 7 steps) to 4.9 min (95 atoms, 8 steps) on 16 vCPUs, summing to 58 min.", "r²SCAN+rVV10 single point, 61 runs: from 6 s (32 atoms, 36 k-points) to 4.7 min (95 atoms, 8 k-points, spin-polarised) on 16 vCPUs, summing to 50 min.", "Together these used 30 vCPU-hours.", "Its runs, timed or not, include those on the perfect crystal, but not any shared ones behind its element's energy."]}}